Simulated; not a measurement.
{"material": "ErAs on InAs(001)", "family": "semiconductors under one contact", "design": {"semiconductor": "InAs", "face": "(001)", "contact": "ErAs"}, "name": "ErAs on InAs(001)", "semiconductor": "InAs", "semiconductor_face": "(001)", "contact": "ErAs", "contact_structure": "rock salt", "contact_space_group": "Fm-3m", "spin": "none, so any magnetic order is left out", "terminating_element": null, "segregated_element": null, "method": "Periodic cells of alternating semiconductor and contact, each with two interfaces and its own orientation of the contact, which takes the strain. The learned potential PET-MAD chose each cell's endings and arrangement. Our DFT code then relaxed all but the semiconductor's middle in r²SCAN (PAW, 480 eV). A barrier joins r²SCAN's Fermi level to the bulk's HSE06 band edges through the electrostatic potential in that middle, with spin–orbit coupling in the valence edge. It and the interface energy are means of the cell's two interfaces. The interface energy is against the bulk semiconductor and the strained contact, whose strain energy is the learned potential's, at the chemical potentials given, which are in the middle of any range that is left free, and against the pure element for any added atoms. That with no reservoir has each cell at the potentials that favour it least, of those that the two crystals allow. A relaxation has settled once its forces are under 0.12 eV/Å and the next step promises under 0.03 eV, or once they are under 0.35 eV/Å and two steps have gained under 0.03 eV.", "check_against_measurements": {"summary": "The calculated electron barriers were compared with 84 published values, for cleanly laid metals and a few silicides on 16 semiconductors, and their difference between two semiconductors under one contact was 0.42 eV off (root mean square), or 0.38 eV without two partly finished cases. Diamond, SiC, GaN and ZnO were then set aside, as their barriers had been 0.6 to 1.2 eV off in separate checks of changing the contact, and on the other eleven it was 0.30 eV off, against 0.58 eV for predicting none, with barriers that were 0.16 eV too low on average, and nearly 0.4 eV on ZnS, ZnTe and CdTe. The difference between two contacts on one III–V crystal was worse than predicting none, and so was that between two nitrides or other such compounds on Si or Ge. On Ge, counting a later comparison, six of the seven contacts that were calculated under 0.35 eV measure 0.49 to 0.60. The ordered alloys, InAs, GaSb, AlSb, AlP, BP, BAs, BeTe, CdSe, the polar faces of CdS, compound contacts on any of these but Si and Ge, hole barriers, interface energies and the effect of changing the face are unchecked.", "properties": {"electron barrier": {"bar": "missed, with an error in a change of 0.42 eV, against a bar of 0.40 and 1.50 for predicting no change, once two partly finished cases are counted", "least_change_taken_as_resolved": "0.45 eV"}}, "failed": {"a barrier's change between two contacts on one III–V crystal": "an error in a change of 0.22 eV, against a bar of 0.40 and 0.17 for predicting no change", "a barrier's change between two nitrides or other such compounds on Si or Ge": "an error in a change of 0.36 eV, against a bar of 0.40 and 0.26 for predicting no change"}}, "known_limit": "Where our DFT code holds a lanthanide's 4f shell in the core, it uses pslibrary's PAW files with an added f projector. That projector was set by agreement with VASP, so a repeat in VASP isn't wholly independent.", "notes": ["arsenic's chemical potential is against its layers as r²SCAN relaxed them, which lie much further apart than in grey arsenic", "the 4f electrons of Er are held in the core, as for a trivalent atom", "every interface is clean and at 0 K; the search lets the outer 3 to 4 Å of each crystal mix, which for a reactive metal can take up most or all of the contact, as that may be only 11 Å thick", "the search is short and can miss the lowest arrangement, and the barriers have no image lowering or band bending", "the k-mesh is shifted to leave out the zone's centre, so states at a band's very edge aren't sampled; a negative barrier means that the Fermi level lies in the band, and its size is rough", "VASP supplied the band edges' small steps from the k-mesh to the true extrema, and the spin–orbit shift", "the learned potential was given Y in place of Er"], "caution": "Some of these results are doubtful; see the notes after them.", "electron_barrier_eV": -0.12, "hole_barrier_eV": 0.37, "hse06_band_gap_eV": 0.25, "interface_energy_J_per_m2": 1.12, "interface_energy_with_no_reservoir_J_per_m2": 1.2, "values_are": "means over the cells", "cells_without_a_result": 0, "barrier_standard_error_eV": 0.08, "barrier_standard_error_is": "from the 0.14 eV by which such a contact's cells usually scatter", "chemical_potentials_against_the_elements_eV": {"In": -0.39, "As": -0.39, "Er": -3.21}, "cells": [{"contact_face": "(100)", "contact_strains_percent": [6.3, 6.3], "area_angstrom2": 37.3, "formula": "As26Er10In16", "electron_barrier_eV": -0.08, "hole_barrier_eV": 0.33, "interface_energy_J_per_m2": 0.87, "k_mesh": [4, 4, 1], "largest_force_eV_per_angstrom": 0.024, "relaxation_settled": true, "thickest_mixed_layer_angstrom": 0.0, "contact_atoms": 20, "contact_atoms_over_3.6_angstrom_from_the_semiconductors": 12, "structure_from_the_learned_potential": {"lattice_angstrom": [[4.319, 4.319, 0.0], [-4.319, 4.319, 0.0], [-2.152, 2.165, 38.796]], "species": ["As", "As", "Er", "Er", "Er", "Er", "As", "As", "In", "As", "As", "In", "In", "As", "As", "In", "In", "As", "As", "In", "In", "As", "As", "In", "In", "As", "As", "In", "In", "As", "As", "In", "In", "As", "As", "In", "In", "As", "As", "In", "As", "As", "Er", "Er", "Er", "Er", "As", "As", "Er", "Er", "As", "As"], "cartesian_positions_angstrom": [[2.158, 4.29, -15.77], [-2.165, 4.361, -15.77], [-0.051, 2.167, -15.752], [0.049, 6.482, -15.754], [2.162, 4.186, -12.924], [-2.159, 4.455, -12.924], [0.123, 6.479, -12.862], [-0.126, 2.162, -12.86], [-2.154, 2.16, -10.663], [2.158, 4.006, -9.957], [-2.161, 4.63, -9.954], [-0.001, 4.313, -8.405], [-0.003, 8.632, -8.404], [-0.01, 2.154, -6.87], [0.012, 6.472, -6.869], [-2.16, 2.16, -5.344], [2.16, 2.16, -5.344], [-2.16, 4.319, -3.818], [2.16, 4.319, -3.818], [4.319, 4.319, -2.29], [0.0, 4.319, -2.29], [0.0, 2.16, -0.764], [0.0, 6.478, -0.764], [-2.16, 2.16, 0.764], [2.16, 2.16, 0.764], [-2.16, 4.319, 2.29], [2.16, 4.319, 2.29], [4.319, 4.319, 3.818], [0.0, 4.319, 3.818], [0.0, 2.16, 5.344], [0.0, 6.478, 5.344], [2.158, 6.483, 6.879], [-2.16, 6.483, 6.855], [2.159, 4.306, 8.393], [-2.16, 4.34, 8.393], [-0.001, 4.327, 9.926], [-0.001, 0.008, 9.928], [-0.319, 2.168, 11.479], [0.305, 6.485, 11.48], [2.153, 2.161, 12.184], [-2.164, 4.459, 14.388], [2.157, 4.211, 14.387], [-0.136, 2.178, 14.447], [0.133, 6.494, 14.447], [2.163, 4.285, 17.274], [-2.161, 4.385, 17.276], [-0.038, 2.178, 17.297], [0.034, 6.493, 17.297], [0.013, 6.482, 20.16], [-0.004, 2.182, 20.16], [2.172, 4.322, 20.16], [-2.17, 4.345, 20.161]]}, "structure_relaxed_in_r2scan": {"lattice_angstrom": [[4.319, 4.319, 0.0], [-4.319, 4.319, 0.0], [-2.154, 2.173, 38.656]], "species": ["As", "As", "Er", "Er", "Er", "Er", "As", "As", "In", "As", "As", "In", "In", "As", "As", "In", "In", "As", "As", "In", "In", "As", "As", "In", "In", "As", "As", "In", "In", "As", "As", "In", "In", "As", "As", "In", "In", "As", "As", "In", "As", "As", "Er", "Er", "Er", "Er", "As", "As", "Er", "Er", "As", "As"], "cartesian_positions_angstrom": [[2.161, 4.284, -15.727], [-2.165, 4.358, -15.727], [-0.036, 2.161, -15.709], [0.033, 6.481, -15.709], [2.158, 4.211, -12.919], [-2.16, 4.429, -12.919], [0.085, 6.479, -12.837], [-0.087, 2.161, -12.837], [-2.161, 2.159, -10.667], [2.159, 4.021, -9.965], [-2.161, 4.617, -9.964], [-0.001, 4.317, -8.413], [-0.001, 8.636, -8.412], [-0.009, 2.158, -6.87], [0.009, 6.476, -6.87], [-2.16, 2.16, -5.344], [2.16, 2.16, -5.344], [-2.16, 4.319, -3.818], [2.16, 4.319, -3.818], [4.319, 4.319, -2.29], [0.0, 4.319, -2.29], [0.0, 2.16, -0.764], [0.0, 6.478, -0.764], [-2.16, 2.16, 0.764], [2.16, 2.16, 0.764], [-2.16, 4.319, 2.29], [2.16, 4.319, 2.29], [4.319, 4.319, 3.818], [0.0, 4.319, 3.818], [0.0, 2.16, 5.344], [0.0, 6.478, 5.344], [2.16, 6.482, 6.883], [-2.159, 6.482, 6.866], [2.161, 4.31, 8.401], [-2.159, 4.336, 8.401], [0.001, 4.325, 9.946], [0.001, 0.006, 9.947], [-0.298, 2.166, 11.501], [0.298, 6.484, 11.501], [2.16, 2.166, 12.203], [-2.159, 4.417, 14.377], [2.162, 4.245, 14.376], [-0.107, 2.172, 14.459], [0.11, 6.492, 14.458], [2.162, 4.299, 17.251], [-2.157, 4.368, 17.252], [-0.034, 2.177, 17.269], [0.04, 6.489, 17.269], [0.004, 6.494, 20.102], [0.003, 2.174, 20.102], [2.173, 4.323, 20.102], [-2.166, 4.344, 20.102]]}}, {"contact_face": "(100)", "contact_strains_percent": [6.3, 6.3], "area_angstrom2": 93.3, "formula": "As65Er25In43", "electron_barrier_eV": -0.22, "hole_barrier_eV": 0.47, "interface_energy_J_per_m2": 1.18, "k_mesh": [4, 4, 1], "largest_force_eV_per_angstrom": 0.051, "relaxation_settled": true, "thickest_mixed_layer_angstrom": 0.0, "contact_atoms": 50, "contact_atoms_over_3.6_angstrom_from_the_semiconductors": 32, "structure_from_the_learned_potential": {"lattice_angstrom": [[4.319, 8.638, 0.0], [-8.638, 4.319, 0.0], [-1.72, -3.45, 39.981]], "species": ["As", "As", "Er", "As", "As", "Er", "Er", "Er", "Er", "As", "Er", "Er", "As", "Er", "Er", "As", "As", "As", "As", "Er", "In", "In", "In", "In", "As", "As", "As", "As", "As", "In", "In", "In", "In", "In", "As", "As", "As", "As", "As", "In", "In", "In", "In", "In", "As", "As", "As", "As", "As", "In", "In", "In", "In", "In", "As", "As", "As", "As", "As", "In", "In", "In", "In", "In", "As", "As", "As", "As", "As", "In", "In", "In", "In", "In", "As", "As", "As", "As", "As", "In", "In", "In", "In", "In", "As", "As", "As", "As", "As", "In", "In", "In", "In", "In", "As", "As", "As", "As", "As", "In", "In", "In", "In", "Er", "As", "As", "As", "As", "Er", "Er", "As", "Er", "Er", "As", "Er", "Er", "Er", "Er", "As", "As", "Er", "As", "As", "Er", "Er", "Er", "Er", "Er", "As", "As", "As", "As", "As"], "cartesian_positions_angstrom": [[0.441, 3.061, -16.444], [-4.763, 9.914, -16.513], [-4.328, 12.957, -16.447], [-5.592, 3.906, -16.301], [1.265, 9.073, -16.334], [-1.725, 9.48, -16.351], [-2.6, 3.492, -16.311], [0.815, 6.1, -16.338], [-5.128, 6.878, -16.334], [-2.158, 6.488, -16.196], [-4.696, 9.958, -13.784], [0.38, 3.01, -13.736], [4.317, 8.639, -13.661], [1.398, 9.032, -13.48], [-5.72, 3.93, -13.452], [-1.735, 9.565, -13.443], [-2.593, 3.391, -13.416], [0.897, 6.062, -13.325], [-5.218, 6.909, -13.32], [-2.165, 6.484, -12.719], [-2.984, 10.45, -11.085], [-1.35, 2.494, -11.062], [2.608, 6.359, -11.06], [-6.927, 6.593, -11.03], [-2.224, 8.195, -10.044], [-6.402, 4.175, -10.081], [2.089, 8.762, -10.074], [-2.092, 4.761, -10.034], [2.159, 4.325, -9.497], [-0.108, 8.676, -8.503], [-4.317, 12.95, -8.465], [-4.212, 4.272, -8.501], [-0.157, 4.458, -8.246], [-4.162, 8.489, -8.253], [0.001, 10.793, -6.927], [-4.32, 6.33, -6.82], [-4.3, 10.782, -6.904], [-0.016, 2.163, -6.905], [0.002, 6.619, -6.82], [2.16, 6.478, -5.344], [-2.16, 2.16, -5.344], [-2.16, 6.478, -5.344], [-2.16, 10.797, -5.344], [-6.478, 6.478, -5.344], [2.16, 8.638, -3.818], [-2.16, 4.319, -3.818], [-2.16, 8.638, -3.818], [-6.478, 4.319, -3.818], [2.16, 4.319, -3.818], [-4.319, 8.638, -2.29], [0.0, 0.0, -2.29], [0.0, 4.319, -2.29], [0.0, 8.638, -2.29], [-4.319, 4.319, -2.29], [-4.319, 10.797, -0.764], [0.0, 2.16, -0.764], [0.0, 6.478, -0.764], [-4.319, 2.16, -0.764], [-4.319, 6.478, -0.764], [-2.16, 6.478, 0.764], [-2.16, 10.797, 0.764], [-6.478, 6.478, 0.764], [2.16, 6.478, 0.764], [-2.16, 2.16, 0.764], [-2.16, 8.638, 2.29], [-6.478, 4.319, 2.29], [2.16, 4.319, 2.29], [2.16, 8.638, 2.29], [-2.16, 4.319, 2.29], [0.0, 4.319, 3.818], [0.0, 8.638, 3.818], [-4.319, 4.319, 3.818], [-4.319, 8.638, 3.818], [4.319, 8.638, 3.818], [0.0, 6.478, 5.344], [-4.319, 2.16, 5.344], [-4.319, 6.478, 5.344], [-4.319, 10.797, 5.344], [0.0, 2.16, 5.344], [-6.479, 6.484, 6.824], [2.153, 6.541, 6.867], [-2.178, 2.191, 6.887], [-2.142, 6.454, 6.886], [-2.155, 10.747, 6.867], [2.012, 4.338, 8.306], [-6.337, 4.312, 8.306], [-2.173, 8.599, 8.443], [2.167, 8.687, 8.447], [-2.159, 4.323, 8.48], [-4.488, 8.486, 9.763], [-8.475, 4.487, 9.765], [-0.006, 8.646, 9.999], [-4.308, 4.439, 10.014], [-0.015, 4.218, 10.02], [-4.32, 10.804, 11.008], [-4.776, 6.554, 11.562], [0.455, 2.1, 11.562], [-4.197, 2.248, 11.596], [-0.14, 6.406, 11.605], [2.272, 6.953, 12.549], [-2.286, 10.358, 12.569], [-1.821, 1.371, 12.58], [-2.513, 7.305, 12.589], [-6.477, 6.493, 14.272], [-2.579, 12.07, 14.845], [2.59, 5.24, 14.829], [-0.924, 2.611, 14.955], [-3.394, 6.065, 14.961], [-0.391, 5.732, 14.982], [-3.917, 2.934, 15.004], [0.004, 8.657, 15.177], [-2.993, 9.026, 15.282], [3.014, 8.28, 15.254], [-6.476, 6.488, 17.671], [-6.855, 3.505, 17.849], [2.55, 5.146, 17.815], [-0.845, 2.618, 17.86], [-3.466, 6.048, 17.864], [-3.887, 3.063, 17.878], [-0.421, 5.606, 17.849], [0.005, 8.654, 17.962], [-3.044, 9.095, 18.001], [3.057, 8.216, 17.963], [3.045, 8.222, 20.749], [-3.878, 3.041, 20.798], [-6.476, 6.48, 20.626], [-0.436, 5.617, 20.746], [-3.016, 9.084, 20.816], [-0.868, 2.613, 20.752], [-3.451, 6.062, 20.748], [2.586, 5.188, 20.682], [0.007, 8.65, 20.811], [-6.888, 3.467, 20.749]]}, "structure_relaxed_in_r2scan": {"lattice_angstrom": [[4.319, 8.638, 0.0], [-8.638, 4.319, 0.0], [-1.717, -3.45, 39.837]], "species": ["As", "As", "Er", "As", "As", "Er", "Er", "Er", "Er", "As", "Er", "Er", "As", "Er", "Er", "As", "As", "As", "As", "Er", "In", "In", "In", "In", "As", "As", "As", "As", "As", "In", "In", "In", "In", "In", "As", "As", "As", "As", "As", "In", "In", "In", "In", "In", "As", "As", "As", "As", "As", "In", "In", "In", "In", "In", "As", "As", "As", "As", "As", "In", "In", "In", "In", "In", "As", "As", "As", "As", "As", "In", "In", "In", "In", "In", "As", "As", "As", "As", "As", "In", "In", "In", "In", "In", "As", "As", "As", "As", "As", "In", "In", "In", "In", "In", "As", "As", "As", "As", "As", "In", "In", "In", "In", "Er", "As", "As", "As", "As", "Er", "Er", "As", "Er", "Er", "As", "Er", "Er", "Er", "Er", "As", "As", "Er", "As", "As", "Er", "Er", "Er", "Er", "Er", "As", "As", "As", "As", "As"], "cartesian_positions_angstrom": [[0.443, 3.06, -16.401], [-4.759, 9.916, -16.48], [-4.329, 12.962, -16.391], [-5.592, 3.913, -16.258], [1.266, 9.065, -16.297], [-1.718, 9.472, -16.314], [-2.603, 3.505, -16.278], [0.818, 6.096, -16.303], [-5.134, 6.884, -16.299], [-2.158, 6.491, -16.127], [-4.696, 9.972, -13.794], [0.38, 3.015, -13.736], [4.314, 8.641, -13.6], [1.406, 9.042, -13.499], [-5.73, 3.928, -13.468], [-1.741, 9.58, -13.444], [-2.588, 3.382, -13.418], [0.903, 6.058, -13.339], [-5.219, 6.917, -13.329], [-2.169, 6.491, -12.818], [-3.0, 10.448, -11.105], [-1.332, 2.491, -11.081], [2.607, 6.356, -11.087], [-6.923, 6.591, -11.058], [-2.22, 8.192, -10.044], [-6.407, 4.17, -10.092], [2.093, 8.766, -10.086], [-2.098, 4.761, -10.039], [2.16, 4.324, -9.504], [-0.107, 8.679, -8.523], [-4.318, 12.95, -8.475], [-4.21, 4.271, -8.522], [-0.153, 4.473, -8.262], [-4.165, 8.479, -8.267], [-0.0, 10.794, -6.921], [-4.325, 6.326, -6.816], [-4.298, 10.78, -6.903], [-0.019, 2.168, -6.905], [0.005, 6.628, -6.815], [2.16, 6.478, -5.344], [-2.16, 2.16, -5.344], [-2.16, 6.478, -5.344], [-2.16, 10.797, -5.344], [-6.478, 6.478, -5.344], [2.16, 8.638, -3.818], [-2.16, 4.319, -3.818], [-2.16, 8.638, -3.818], [-6.478, 4.319, -3.818], [2.16, 4.319, -3.818], [-4.319, 8.638, -2.29], [0.0, 0.0, -2.29], [0.0, 4.319, -2.29], [0.0, 8.638, -2.29], [-4.319, 4.319, -2.29], [-4.319, 10.797, -0.764], [0.0, 2.16, -0.764], [0.0, 6.478, -0.764], [-4.319, 2.16, -0.764], [-4.319, 6.478, -0.764], [-2.16, 6.478, 0.764], [-2.16, 10.797, 0.764], [-6.478, 6.478, 0.764], [2.16, 6.478, 0.764], [-2.16, 2.16, 0.764], [-2.16, 8.638, 2.29], [-6.478, 4.319, 2.29], [2.16, 4.319, 2.29], [2.16, 8.638, 2.29], [-2.16, 4.319, 2.29], [0.0, 4.319, 3.818], [0.0, 8.638, 3.818], [-4.319, 4.319, 3.818], [-4.319, 8.638, 3.818], [4.319, 8.638, 3.818], [0.0, 6.478, 5.344], [-4.319, 2.16, 5.344], [-4.319, 6.478, 5.344], [-4.319, 10.797, 5.344], [0.0, 2.16, 5.344], [-6.478, 6.484, 6.844], [2.156, 6.544, 6.878], [-2.178, 2.188, 6.898], [-2.141, 6.458, 6.897], [-2.156, 10.743, 6.878], [2.01, 4.345, 8.314], [-6.329, 4.305, 8.314], [-2.175, 8.597, 8.453], [2.173, 8.688, 8.456], [-2.159, 4.324, 8.482], [-4.496, 8.491, 9.794], [-8.461, 4.484, 9.793], [-0.003, 8.645, 10.022], [-4.302, 4.438, 10.048], [-0.017, 4.216, 10.05], [-4.316, 10.807, 11.031], [-4.772, 6.549, 11.577], [0.455, 2.106, 11.576], [-4.188, 2.242, 11.618], [-0.139, 6.412, 11.627], [2.276, 6.947, 12.592], [-2.279, 10.36, 12.609], [-1.821, 1.357, 12.617], [-2.506, 7.319, 12.625], [-6.467, 6.492, 14.39], [-2.574, 12.063, 14.874], [2.597, 5.24, 14.857], [-0.934, 2.604, 14.971], [-3.372, 6.068, 14.979], [-0.394, 5.74, 15.028], [-3.909, 2.927, 15.056], [0.008, 8.655, 15.138], [-2.982, 9.026, 15.306], [3.016, 8.278, 15.275], [-6.472, 6.486, 17.623], [-6.857, 3.499, 17.842], [2.557, 5.149, 17.803], [-0.838, 2.62, 17.849], [-3.468, 6.044, 17.851], [-3.888, 3.06, 17.871], [-0.414, 5.604, 17.833], [0.01, 8.653, 17.929], [-3.038, 9.088, 17.982], [3.067, 8.216, 17.941], [3.04, 8.222, 20.69], [-3.876, 3.04, 20.753], [-6.47, 6.487, 20.555], [-0.428, 5.624, 20.689], [-3.01, 9.078, 20.762], [-0.864, 2.614, 20.692], [-3.446, 6.058, 20.689], [2.59, 5.184, 20.634], [0.01, 8.65, 20.742], [-6.88, 3.468, 20.691]]}}, {"contact_face": "(110)", "contact_strains_percent": [6.3, 0.2], "area_angstrom2": 74.6, "formula": "As51Er17In38", "electron_barrier_eV": -0.06, "hole_barrier_eV": 0.31, "interface_energy_J_per_m2": 1.3, "k_mesh": [4, 2, 1], "largest_force_eV_per_angstrom": 0.058, "relaxation_settled": true, "thickest_mixed_layer_angstrom": 0.2, "contact_atoms": 36, "contact_atoms_over_3.6_angstrom_from_the_semiconductors": 24, "structure_from_the_learned_potential": {"lattice_angstrom": [[4.319, 4.319, 0.0], [-8.638, 8.638, 0.0], [2.274, -6.337, 39.74]], "species": ["As", "Er", "As", "Er", "As", "Er", "In", "Er", "As", "As", "In", "In", "In", "In", "As", "As", "As", "As", "In", "In", "In", "In", "As", "As", "As", "As", "In", "In", "In", "In", "As", "As", "As", "As", "In", "In", "In", "In", "As", "As", "As", "As", "In", "In", "In", "In", "As", "As", "As", "As", "In", "In", "In", "In", "As", "As", "As", "As", "In", "In", "In", "In", "As", "As", "As", "As", "In", "In", "In", "In", "As", "As", "As", "As", "In", "In", "In", "In", "As", "As", "Er", "In", "Er", "As", "Er", "As", "Er", "As", "Er", "As", "Er", "As", "Er", "As", "Er", "As", "Er", "As", "Er", "As", "Er", "As", "Er", "As", "Er", "As"], "cartesian_positions_angstrom": [[1.44, 4.778, -15.059], [-0.656, 2.628, -15.085], [-4.222, 10.597, -15.018], [-3.603, 5.687, -15.061], [-1.338, 7.848, -15.06], [-6.398, 8.506, -14.926], [-0.016, 6.203, -13.318], [-2.847, 9.159, -13.031], [-4.926, 6.96, -12.89], [0.643, 1.491, -12.845], [-7.64, 7.665, -11.702], [-1.922, 2.104, -11.673], [-2.298, 6.254, -11.414], [-6.015, 10.862, -11.197], [-2.192, 8.626, -10.178], [-2.149, 4.134, -9.944], [2.201, 4.46, -9.892], [-6.428, 8.764, -9.663], [-0.084, 8.573, -8.525], [-4.165, 8.521, -8.387], [0.0, 4.374, -8.409], [-0.005, 0.082, -8.258], [-0.007, 2.256, -6.824], [-0.014, 6.505, -6.882], [-4.307, 6.373, -6.893], [-4.301, 10.758, -6.897], [-6.478, 6.478, -5.344], [2.16, 2.16, -5.344], [-2.16, 2.16, -5.344], [-2.16, 6.478, -5.344], [-6.478, 8.638, -3.818], [2.16, 4.319, -3.818], [-2.16, 4.319, -3.818], [-2.16, 8.638, -3.818], [-4.319, 4.319, -2.29], [-4.319, 8.638, -2.29], [4.319, 4.319, -2.29], [0.0, 4.319, -2.29], [-4.319, 6.478, -0.764], [-4.319, 10.797, -0.764], [0.0, 2.16, -0.764], [0.0, 6.478, -0.764], [-2.16, 2.16, 0.764], [-2.16, 6.478, 0.764], [-6.478, 6.478, 0.764], [2.16, 2.16, 0.764], [-2.16, 4.319, 2.29], [-2.16, 8.638, 2.29], [-6.478, 8.638, 2.29], [2.16, 4.319, 2.29], [4.319, 4.319, 3.818], [0.0, 4.319, 3.818], [0.0, 8.638, 3.818], [-4.319, 8.638, 3.818], [0.0, 2.16, 5.344], [0.0, 6.478, 5.344], [-4.319, 6.478, 5.344], [-4.319, 10.797, 5.344], [-6.492, 6.522, 6.852], [2.172, 2.186, 6.864], [2.156, 6.48, 6.882], [-2.157, 6.43, 6.865], [-2.262, 8.648, 8.303], [-6.507, 8.678, 8.405], [-2.128, 4.292, 8.443], [2.264, 4.316, 8.431], [-0.116, 8.653, 9.767], [0.116, 4.169, 9.923], [-4.361, 8.644, 9.91], [0.068, 0.095, 10.053], [-0.136, 6.442, 11.181], [-4.475, 6.446, 11.404], [-4.14, 10.792, 11.46], [-0.002, 2.197, 11.706], [-2.239, 6.024, 12.708], [2.375, 2.287, 12.929], [-2.118, 10.561, 13.192], [0.962, 7.647, 13.22], [-1.506, 7.999, 14.361], [1.672, 4.944, 14.409], [-0.528, 2.877, 14.552], [-6.234, 8.654, 14.832], [0.136, 6.424, 16.444], [0.794, 1.371, 16.583], [2.956, 3.628, 16.576], [-1.963, 4.251, 16.54], [-2.616, 9.33, 16.6], [-4.771, 7.24, 16.577], [-6.298, 8.608, 18.584], [-1.237, 7.902, 18.561], [-0.583, 2.857, 18.608], [-4.156, 10.789, 18.538], [-3.399, 5.74, 18.504], [1.578, 5.014, 18.583], [3.05, 3.575, 20.629], [-4.851, 7.158, 20.63], [0.165, 6.461, 20.628], [0.894, 1.41, 20.631], [-2.714, 9.34, 20.628], [-2.013, 4.319, 20.629], [-0.551, 2.887, 22.65], [-4.164, 10.784, 22.721], [-3.43, 5.705, 22.753], [1.608, 5.048, 22.674], [-6.3, 8.604, 22.676], [-1.275, 7.862, 22.696]]}, "structure_relaxed_in_r2scan": {"lattice_angstrom": [[4.319, 4.319, 0.0], [-8.638, 8.638, 0.0], [2.282, -6.33, 39.608]], "species": ["As", "Er", "As", "Er", "As", "Er", "In", "Er", "As", "As", "In", "In", "In", "In", "As", "As", "As", "As", "In", "In", "In", "In", "As", "As", "As", "As", "In", "In", "In", "In", "As", "As", "As", "As", "In", "In", "In", "In", "As", "As", "As", "As", "In", "In", "In", "In", "As", "As", "As", "As", "In", "In", "In", "In", "As", "As", "As", "As", "In", "In", "In", "In", "As", "As", "As", "As", "In", "In", "In", "In", "As", "As", "As", "As", "In", "In", "In", "In", "As", "As", "Er", "In", "Er", "As", "Er", "As", "Er", "As", "Er", "As", "Er", "As", "Er", "As", "Er", "As", "Er", "As", "Er", "As", "Er", "As", "Er", "As", "Er", "As"], "cartesian_positions_angstrom": [[1.419, 4.732, -15.006], [-0.665, 2.632, -15.065], [-4.232, 10.615, -14.972], [-3.617, 5.677, -15.059], [-1.34, 7.852, -15.038], [-6.383, 8.492, -14.946], [0.006, 6.206, -13.291], [-2.844, 9.152, -13.061], [-4.92, 6.973, -12.925], [0.661, 1.441, -12.878], [-7.674, 7.624, -11.709], [-1.889, 2.126, -11.686], [-2.266, 6.258, -11.413], [-6.059, 10.868, -11.199], [-2.194, 8.66, -10.204], [-2.15, 4.141, -9.927], [2.207, 4.484, -9.887], [-6.43, 8.748, -9.687], [-0.093, 8.575, -8.533], [-4.164, 8.52, -8.412], [0.0, 4.376, -8.407], [0.01, 0.08, -8.265], [-0.004, 2.253, -6.822], [-0.016, 6.51, -6.875], [-4.308, 6.378, -6.894], [-4.305, 10.751, -6.892], [-6.478, 6.478, -5.344], [2.16, 2.16, -5.344], [-2.16, 2.16, -5.344], [-2.16, 6.478, -5.344], [-6.478, 8.638, -3.818], [2.16, 4.319, -3.818], [-2.16, 4.319, -3.818], [-2.16, 8.638, -3.818], [-4.319, 4.319, -2.29], [-4.319, 8.638, -2.29], [4.319, 4.319, -2.29], [0.0, 4.319, -2.29], [-4.319, 6.478, -0.764], [-4.319, 10.797, -0.764], [0.0, 2.16, -0.764], [0.0, 6.478, -0.764], [-2.16, 2.16, 0.764], [-2.16, 6.478, 0.764], [-6.478, 6.478, 0.764], [2.16, 2.16, 0.764], [-2.16, 4.319, 2.29], [-2.16, 8.638, 2.29], [-6.478, 8.638, 2.29], [2.16, 4.319, 2.29], [4.319, 4.319, 3.818], [0.0, 4.319, 3.818], [0.0, 8.638, 3.818], [-4.319, 8.638, 3.818], [0.0, 2.16, 5.344], [0.0, 6.478, 5.344], [-4.319, 6.478, 5.344], [-4.319, 10.797, 5.344], [-6.495, 6.517, 6.862], [2.175, 2.181, 6.874], [2.155, 6.479, 6.896], [-2.154, 6.426, 6.876], [-2.258, 8.64, 8.311], [-6.512, 8.674, 8.41], [-2.123, 4.292, 8.452], [2.257, 4.312, 8.441], [-0.114, 8.637, 9.796], [0.117, 4.169, 9.962], [-4.36, 8.634, 9.921], [0.064, 0.097, 10.075], [-0.13, 6.44, 11.223], [-4.499, 6.439, 11.422], [-4.149, 10.782, 11.457], [-0.034, 2.197, 11.749], [-2.247, 6.062, 12.741], [2.371, 2.237, 12.944], [-2.144, 10.531, 13.226], [1.002, 7.67, 13.248], [-1.454, 7.985, 14.422], [1.659, 4.949, 14.479], [-0.518, 2.874, 14.612], [-6.23, 8.63, 14.843], [0.146, 6.41, 16.504], [0.787, 1.37, 16.589], [2.964, 3.647, 16.611], [-1.979, 4.259, 16.528], [-2.627, 9.328, 16.619], [-4.733, 7.245, 16.558], [-6.28, 8.607, 18.555], [-1.244, 7.903, 18.552], [-0.586, 2.862, 18.6], [-4.153, 10.795, 18.523], [-3.411, 5.737, 18.511], [1.573, 5.011, 18.58], [3.045, 3.582, 20.584], [-4.852, 7.16, 20.586], [0.161, 6.465, 20.586], [0.896, 1.412, 20.585], [-2.706, 9.333, 20.586], [-2.01, 4.316, 20.586], [-0.554, 2.893, 22.568], [-4.17, 10.78, 22.644], [-3.429, 5.716, 22.66], [1.615, 5.053, 22.589], [-6.299, 8.588, 22.614], [-1.277, 7.868, 22.619]]}}], "notes_on_the_results": {"notes": ["at electron barriers under 0.11 eV the Fermi level is inside r²SCAN's own conduction band, whose electrons may hold the barrier up", "the search could add or remove atoms at the chemical potentials given, as if from a reservoir, and the interface energy includes what that gained; had the two crystals been their only source, with pure elements left over, the same cells would give 1.20 J/m², or less if those elements reacted in turn"]}, "run_times": ["structure search with the learned potential PET-MAD, 4 runs (52 to 133 atoms): 378 to 703 s each on 16 vCPUs (AMD EPYC).", "r²SCAN relaxation in our DFT code, 3 runs (52 to 133 atoms): 32 to 156 s each on 16 vCPUs (AMD EPYC).", "r²SCAN single point in our DFT code (52 atoms): 88 s on 16 vCPUs (AMD EPYC).", "r²SCAN single point in our DFT code (133 atoms): 168 s on 60 vCPUs (AMD EPYC).", "r²SCAN single point in our DFT code (106 atoms): 277 s on 16 vCPUs (AMD EPYC)."]}